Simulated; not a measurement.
{"formula": "Mn2VGa", "space_group": "Fm-3m", "property": "relaxed structure and ground state", "method": {"name": "RPBE", "program": "dft", "in_general": "The crystal is relaxed with density functional theory in a plane-wave PAW code, using RPBE, a GGA functional, with spin. DFT starts from a learned potential's guess (PET-MAD or PET-OMat) where that lies near the starting structure, and from the starting structure too where the guess goes far. A few collinear magnetic orders are tried wherever a moment survives, and the relaxation keeps the starting symmetry unless such an order lowers it. All this is at 0 K, for perfectly ordered crystals, without zero-point energy, spin–orbit coupling, a Hubbard U or long-range dispersion forces."}, "structure": {"cell": {"a": 5.869}, "sites": [["Mn", "8c", 0.25, 0.25, 0.25], ["V", "4a", 0, 0, 0], ["Ga", "4b", 0.5, 0.5, 0.5]], "relaxed_in": "RPBE", "starting_structure": "a calculated one from the Materials Project", "before_relaxation": {"space_group": "Fm-3m", "cell": {"a": 6.058}, "sites": [["Mn", "8c", 0.25, 0.25, 0.25], ["V", "4a", 0, 0, 0], ["Ga", "4b", 0.5, 0.5, 0.5]]}}, "values": {"volume_Å3_per_atom": 12.64, "density_g_per_cm3": 7.57, "formation_energy_eV_per_atom": -0.21, "band_gap_eV": 0.0, "magnetic_order": "ferrimagnetic", "net_spin_moment_μB_per_formula_unit": 1.99, "largest_atomic_spin_moment_μB": 1.5}, "notes_on_the_results": {"notes": ["Relaxed Mn₂VGa: space group Fm-3m, 4 atoms in the primitive cell, 12.64 Å³ per atom, 7.57 g/cm³", "Neighbours: Mn has 4 V at 2.54 Å, 4 Ga at 2.54 Å and 6 Mn at 2.93 Å. V has 8 Mn at 2.54 Å and 6 Ga at 2.93 Å. Ga has 8 Mn at 2.54 Å and 6 V at 2.93 Å.", "Formation energy: −0.210 eV per atom, from α-Mn (space group I-43m, taken as ferrimagnetic, unlike the real metal), bcc V (space group Im-3m) and α-Ga (space group Cmce).", "Magnetism: ferrimagnetic, with a net moment of 1.99 μB per formula unit (μ₀M = 0.458 T). Spins are opposed in all of the Mn–V pairs at 2.54 Å and in none of the Mn–Mn pairs at 2.93 Å. The moments within atomic spheres, whose radii are about 0.4 of each atom's shortest bond and so grow with it, are Mn 1.50, V −0.92 μB.", "This is the lowest state found from 14 collinear starts. On the structure relaxed from parallel spins, rougher runs with fewer k-points give the states these energies in meV per Mn or V atom, by the share of pairs that are opposed: this order (all of Mn–V at 2.54 Å and none of Mn–Mn at 2.93 Å), 0; 3/4 of Mn–V at 2.54 Å and half of Mn–Mn at 2.93 Å (0.4 μB on V), +58; 2/3 of Mn–Mn at 2.93 Å (no moment on V), +70. Some spins of a parallel start turned over by themselves, so there is no relaxed parallel state to compare with. The list leaves out further states, from +93 up.", "Band gap (RPBE): none, so it is a metal. The density of states at the Fermi level, averaged over about 0.1 eV, is 0.85 per eV per atom. Its spin polarisation is 96%, in favour of the minority spin."]}, "run_times": {"this_calculation": ["RPBE single point, 7 runs (spin-polarised): from 5 s (4 atoms, 6×6×6 k-mesh) to 29 s (8 atoms, 432 k-points, light settings) on 4 vCPUs, summing to 1.9 min.", "RPBE single point (8 atoms, 432 k-points, spin-polarised, light settings): 15 s on 16 vCPUs (AMD EPYC).", "RPBE relaxation, 3 runs (spin-polarised): from 9 s (4 atoms, 9×9×9 k-mesh, 5 steps) to 24 s (4 atoms, 16×16×16 k-mesh, 4 steps) on 4 vCPUs, summing to 50 s.", "RPBE single point, 11 runs: from 5 s (4 atoms, 9×9×9 k-mesh, light settings) to 23 s (8 atoms, 864 k-points, spin-polarised) on 4 vCPUs, summing to 2.0 min.", "RPBE single point with band energies (4 atoms, 16×16×16 k-mesh, bands at 145 k-points, spin-polarised): 12 s on 4 vCPUs (Intel Xeon).", "Together these used 24 vCPU-minutes."]}}